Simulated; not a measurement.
{"formula": "In2Se2S", "space_group": "I4_1md", "property": "electric field gradients and quadrupole couplings", "method": {"name": "r²SCAN+rVV10", "program": "dft", "known_error": "In our tests on 74 crystals, 83 quadrupole couplings of various elements lay typically 10% from the measured ones, and within 25% four times in five, though small ones can be far off."}, "notes": ["The gradients are for atoms at rest. Vzz is the tensor's principal value of largest size. A coupling is the size of eQVzz/h, for the isotope's tabulated quadrupole moment Q (Stone, IAEA, INDC(NDS)-0833, 2021).", "Spin–orbit coupling is left out, which can move the gradients at and beside In. In our tests it moved some heavy elements' by next to nothing, and Bi's in Bi₂Se₃ by over half.", "The remaining notes are on the crystal's structure and ground state.", "The gap in r²SCAN+rVV10 is typically 20 to 30% too narrow, by our tests."], "values": {"sites": {"In": {"Vzz_1e21_V_per_m2": -10.7, "asymmetry": 0.43, "Vzz_axis": "towards a neighbouring S", "isotope": "115In", "quadrupole_coupling_size_MHz": 200, "highest_NQR_line_MHz": 32.8}, "Se": {"Vzz_1e21_V_per_m2": -9.24, "asymmetry": 0.29}, "S": {"Vzz_1e21_V_per_m2": -14.5, "asymmetry": 0.46, "isotope": "33S", "quadrupole_coupling_size_MHz": 24.4, "highest_NQR_line_MHz": 12.6}}}, "structure": {"cell": {"a": 7.421, "c": 11.953}, "sites": [["In", "8b", 0, 0.2388, 0], ["Se", "8b", 0, 0.24, 0.2171], ["S", "4a", 0, 0, 0.6297]], "relaxed_in": "r²SCAN+rVV10", "starting_structure": "a calculated one from the Alexandria database"}, "ground_state": {"method": "r²SCAN+rVV10", "program": "dft", "energy_above_hull_meV_per_atom": 86, "magnetic_order": "none"}, "notes_on_the_results": {"notes": ["By Löwdin's projections, In's p orbital along the axis of Vzz holds 0.53 electrons, and the two across it 0.50 each on average. These counts move charge from anions to cations, so they compare only between sites with like neighbours, and to about 0.03 electron. So small an imbalance says little about the gradient."]}, "run_times": {"this_property": ["r²SCAN+rVV10 single point with electric field gradients (10 atoms, 5×5×5 k-mesh): 23 s on 4 vCPUs (Intel Xeon).", "r²SCAN+rVV10 single point (10 atoms, 5×5×5 k-mesh): 77 s on 4 vCPUs (Intel Xeon).", "Together these used 6.7 vCPU-minutes."]}}